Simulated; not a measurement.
{"material": "amorphous SiO₂/largely crystalline HfO₂ with an oxide layer of 75% Zr and 25% P", "family": "dipole layers between amorphous silica and largely crystalline hafnia", "design": {"dopant": "P", "codopant": "Zr", "share": 75}, "added_cations_1e14_per_cm2": {"P": 1.81, "Zr": 5.44}, "method": "Learned potentials made this structure. NEP89 quenched the two films, and PET-MAD relaxed them, and then, with every mass set to 25 u, melted the middle of the stack at 5000 K, held it at 3200 K for 4.5 ps, cooled it to 1400 K in 9 ps and then to 100 K, and relaxed it. r²SCAN at 500 eV (PAW, Γ point, dipole correction) then relaxed it for up to 12 steps, towards 0.12 eV/Å. Atoms tagged 0 stayed where the potentials put them, and those tagged 2 moved as one body. The undoped stacks' and crystalline oxides' values were calculated beforehand in the DFT code, with the same PAW files. A threshold shift is the vacuum step of a blank, which is the same stack with a layer of HfO₂, less this stack's. In trials with P alone, no chain of bonds joined the silica to the hafnia in 3 of 16 cells. The shift of such a cell is that of two separate faces with the oxide between them, and not of a bonded gate stack.", "check_against_measurements": "This method missed its check: for six elements, differences between mean shifts were 0.32 V off, where 0.25 was allowed and predicting no change gives 0.44. That supports a large change's direction, and not its size. The other quantities are unchecked. No measured shift was compared for P. No measured shift was compared for Zr.", "limits": "There is no silicon channel, gate metal or fixed charge, and the layer was put at the interface by hand. The potentials have no explicit long-range electrostatics. PET-MAD's energies favour large dipoles more than r²SCAN's do, so it probably exaggerates differences between layers. The slab's free faces can set its gap. The melt's height is fixed by an assumed volume for each oxide, which the added thickness mostly repeats.", "note": "This is one small glass. Its step scatters from glass to glass by 0.6 to 1.2 V, depending on the layer, so only the mean of many is a prediction. A state's shares are as the DFT code divides it among the atoms, and another division would give other shares.", "zero_of_the_shifts": "The blank only adds HfO₂ to HfO₂, which should shift nothing, yet its vacuum step lies 0.26 ± 0.05 V from that of the stack with no layer, for an unknown cause. So the zero of these shifts is unsure by about that much, and those from the blank were mostly more negative than the measured ones. This layer's mean shift is negative from the blank and positive from the stack with no layer, so the calculation doesn't show which way it moves a threshold.", "threshold_shift_of_all_cells_V": {"mean": -0.114, "standard_error": 0.075, "cells": 125, "mean_from_the_stack_with_no_layer": 0.138}, "r2SCAN": {"vacuum_step_hafnia_less_silica_eV": -4.063, "slab_gap_eV": 1.98, "highest_filled_state_shares": {"Si": 0.05, "O": 0.95, "Hf": 0.0, "Zr": 0.0, "P": 0.0}, "lowest_empty_state_shares": {"Si": 0.0, "O": 0.39, "Hf": 0.61, "Zr": 0.0, "P": 0.0}, "threshold_shift_V": 2.222, "largest_force_left_eV_per_angstrom": 1.038, "dopants": {"P": {"effective_coordination_number": 3.96, "oxygen_bond_angstrom": 1.533, "share_of_its_oxygens_on_Si": 0.12, "share_of_its_oxygens_on_Hf": 0.38}, "Zr": {"effective_coordination_number": 4.71, "oxygen_bond_angstrom": 2.049, "share_of_its_oxygens_on_Si": 0.38, "share_of_its_oxygens_on_Hf": 0.42}}, "Si_O_Si_bridges": 44, "oxygens_on_one_Si": 10, "O_O_bonds": 0}, "structure_from_the_learned_potentials": {"cell_angstrom": [10.5, 10.5, 30.0], "elements": "Si O O O O Si Si O O O Si O Si O O Si Si O Si Si O O O O O O O Si O O Si O O O O O O O Si O Si Si O O Si O Si O O O O Si O O O O Si O O O Si O O Si O O Si O O Si Si Si O O O O Hf O O Hf Hf O O O O O Hf O O O O O Hf O O O Hf O O O O O O Hf O O Hf Hf Hf O O O O O Hf O O Hf Hf Hf O O Hf O O Hf O O O O Hf Hf O O Hf O Hf O Hf Hf O Hf Hf O O O O Zr O O O Zr O Zr O Zr O O P P O O O O O O O Zr Zr", "tags": "1111101001001000110101010100110100111100100110101001001000011110010110111121112112111211121211222122111121221212211111122222212121221122221222221111111111111111111111111", "positions_angstrom": [[7.188, 2.123, 14.796], [7.041, 7.663, 12.409], [2.035, 8.202, 11.379], [9.752, 7.888, 13.247], [7.954, 3.589, 14.634], [1.683, 9.349, 6.109], [9.191, 6.859, 9.815], [3.358, 4.165, 8.705], [4.925, 0.256, 5.866], [8.737, 8.114, 10.73], [9.61, 0.079, 6.293], [5.833, 0.377, 8.333], [3.02, 1.85, 11.599], [0.012, 7.313, 8.985], [5.95, 8.423, 5.537], [5.747, 9.278, 8.603], [8.104, 2.043, 10.209], [2.916, 3.44, 12.189], [7.364, 8.308, 6.381], [5.96, 1.136, 12.131], [2.105, 6.207, 7.952], [0.717, 9.916, 14.501], [8.967, 1.576, 6.115], [1.24, 1.941, 11.406], [4.511, 8.769, 7.658], [5.728, 8.829, 10.138], [7.072, 8.589, 7.964], [4.584, 9.181, 6.064], [9.316, 1.08, 10.639], [6.02, 10.046, 12.414], [1.116, 0.447, 8.414], [4.544, 1.786, 12.372], [8.209, 4.13, 6.805], [3.106, 8.949, 5.386], [9.243, 5.937, 11.23], [2.676, 5.988, 12.529], [6.671, 1.473, 10.702], [9.753, 1.829, 13.167], [8.014, 2.541, 7.037], [8.266, 6.064, 8.706], [8.62, 7.219, 12.221], [0.682, 6.831, 7.581], [0.907, 7.991, 6.502], [0.305, 10.083, 12.049], [5.878, 8.595, 11.754], [1.533, 2.036, 8.399], [10.414, 1.138, 11.826], [8.243, 2.182, 8.609], [1.573, 4.993, 10.379], [2.145, 10.183, 7.421], [6.48, 2.259, 6.63], [1.701, 9.768, 11.283], [10.131, 0.107, 7.851], [10.202, 5.732, 6.925], [4.568, 2.591, 18.573], [7.892, 6.78, 6.212], [8.597, 5.654, 7.156], [3.987, 2.076, 7.439], [8.492, 9.428, 5.974], [0.5, 4.476, 12.746], [1.907, 4.654, 11.969], [3.643, 6.511, 10.096], [8.354, 3.44, 10.998], [5.31, 1.259, 7.07], [0.48, 10.253, 5.415], [3.52, 1.938, 10.029], [3.064, 2.584, 8.637], [1.374, 10.152, 9.758], [4.524, 7.848, 12.212], [2.675, 5.5, 9.272], [3.243, 7.147, 11.561], [10.486, 8.488, 14.534], [2.891, 0.166, 11.87], [9.488, 8.332, 17.972], [1.874, 9.445, 22.8], [2.182, 0.16, 19.018], [6.949, 9.497, 19.066], [5.463, 7.857, 18.592], [8.872, 9.445, 22.799], [3.594, 9.18, 18.274], [1.843, 7.18, 20.457], [3.624, 9.119, 24.613], [5.376, 5.285, 19.255], [1.68, 8.274, 18.4], [0.065, 8.234, 20.495], [1.869, 1.472, 22.599], [0.132, 4.505, 19.149], [0.132, 5.576, 20.948], [3.613, 8.121, 20.288], [5.373, 4.193, 22.799], [8.947, 5.746, 18.977], [8.874, 4.197, 22.802], [5.308, 6.905, 20.494], [3.707, 2.859, 20.862], [3.622, 1.426, 24.553], [0.122, 6.678, 24.564], [3.624, 0.058, 23.082], [5.673, 6.147, 15.289], [7.123, 6.677, 24.558], [1.874, 4.197, 22.797], [7.011, 0.29, 20.942], [9.17, 3.15, 19.358], [3.668, 0.314, 21.061], [5.226, 1.533, 20.43], [0.126, 3.867, 24.612], [7.222, 8.068, 20.446], [5.373, 7.972, 24.189], [0.122, 0.06, 23.083], [7.342, 4.436, 19.188], [7.122, 3.867, 24.614], [0.789, 7.454, 15.497], [0.122, 9.12, 24.612], [8.871, 1.473, 22.602], [3.55, 5.644, 20.94], [3.458, 4.259, 19.365], [6.894, 4.837, 17.264], [0.134, 0.694, 20.705], [8.655, 1.5, 20.461], [8.964, 6.996, 20.566], [8.872, 7.973, 24.19], [8.874, 6.724, 22.605], [3.624, 6.677, 24.561], [5.372, 2.721, 24.188], [5.37, 1.472, 22.602], [0.122, 1.427, 24.555], [2.094, 1.482, 20.531], [7.121, 9.118, 24.613], [1.984, 4.962, 15.298], [5.371, 6.72, 22.605], [8.694, 0.08, 19.068], [8.873, 2.722, 24.188], [1.872, 7.974, 24.193], [3.599, 7.616, 16.825], [7.222, 5.574, 20.94], [0.123, 5.312, 23.09], [5.374, 9.443, 22.797], [3.624, 5.31, 23.088], [7.124, 1.426, 24.56], [0.263, 9.877, 18.738], [7.124, 5.309, 23.087], [1.872, 6.724, 22.608], [1.873, 2.722, 24.185], [7.124, 0.06, 23.086], [3.623, 3.868, 24.613], [8.333, 5.831, 13.426], [2.474, 2.765, 16.472], [0.38, 2.897, 15.246], [5.182, 6.212, 17.198], [8.216, 1.152, 15.551], [0.156, 0.452, 17.147], [6.895, 2.728, 20.204], [4.241, 1.828, 16.742], [6.93, 1.774, 13.271], [7.46, 5.466, 15.206], [1.817, 5.807, 18.97], [1.946, 6.518, 16.805], [5.268, 0.008, 18.987], [7.28, 9.012, 17.091], [1.389, 3.745, 15.975], [8.59, 8.321, 16.725], [3.84, 10.454, 16.759], [8.418, 6.875, 16.302], [0.602, 4.456, 17.164], [3.605, 5.056, 17.406], [1.62, 3.18, 19.484], [5.815, 2.26, 15.667], [9.19, 9.062, 15.515], [9.145, 4.019, 12.673], [10.156, 0.94, 15.243]]}, "structure_after_r2SCAN": {"cell_angstrom": [10.5, 10.5, 30.0], "elements": "Si O O O O Si Si O O O Si O Si O O Si Si O Si Si O O O O O O O Si O O Si O O O O O O O Si O Si Si O O Si O Si O O O O Si O O O O Si O O O Si O O Si O O Si O O Si Si Si O O O O Hf O O Hf Hf O O O O O Hf O O O O O Hf O O O Hf O O O O O O Hf O O Hf Hf Hf O O O O O Hf O O Hf Hf Hf O O Hf O O Hf O O O O Hf Hf O O Hf O Hf O Hf Hf O Hf Hf O O O O Zr O O O Zr O Zr O Zr O O P P O O O O O O O Zr Zr", "tags": "1111101001001000110101010100110100111100100110101001001000011110010110111121112112111211121211222122111121221212211111122222212121221122221222221111111111111111111111111", "positions_angstrom": [[6.67, 2.653, 14.706], [6.893, 7.572, 12.415], [1.926, 8.252, 11.452], [9.386, 8.417, 13.144], [7.142, 4.128, 14.143], [1.683, 9.349, 6.109], [9.15, 6.927, 9.77], [3.358, 4.165, 8.705], [4.925, 0.256, 5.866], [8.554, 8.176, 10.64], [9.61, 0.079, 6.293], [5.833, 0.377, 8.333], [3.057, 1.882, 11.604], [0.012, 7.313, 8.985], [5.95, 8.423, 5.537], [5.747, 9.278, 8.603], [8.119, 2.146, 10.21], [2.98, 3.47, 12.252], [7.364, 8.308, 6.381], [6.001, 1.129, 12.18], [2.105, 6.207, 7.952], [0.287, 10.58, 14.506], [8.967, 1.576, 6.115], [1.294, 2.036, 11.434], [4.511, 8.769, 7.658], [5.678, 8.819, 10.138], [7.072, 8.589, 7.964], [4.584, 9.181, 6.064], [9.378, 1.249, 10.632], [6.057, 10.023, 12.415], [1.116, 0.447, 8.414], [4.585, 1.789, 12.356], [8.209, 4.13, 6.805], [3.106, 8.949, 5.386], [9.268, 6.094, 11.244], [2.677, 5.995, 12.512], [6.759, 1.492, 10.798], [9.663, 2.096, 13.069], [8.014, 2.541, 7.037], [8.266, 6.064, 8.706], [8.55, 7.409, 12.167], [0.682, 6.831, 7.581], [0.907, 7.991, 6.502], [0.302, 10.242, 12.097], [5.778, 8.607, 11.735], [1.533, 2.036, 8.399], [10.433, 1.311, 11.834], [8.243, 2.182, 8.609], [1.586, 4.966, 10.367], [2.145, 10.183, 7.421], [6.48, 2.259, 6.63], [1.669, 9.835, 11.312], [10.131, 0.107, 7.851], [10.202, 5.732, 6.925], [3.827, 3.145, 18.164], [7.892, 6.78, 6.212], [8.597, 5.654, 7.156], [3.987, 2.076, 7.439], [8.492, 9.428, 5.974], [0.518, 4.495, 12.674], [1.944, 4.648, 11.941], [3.582, 6.572, 10.103], [8.276, 3.578, 10.978], [5.31, 1.259, 7.07], [0.48, 10.253, 5.415], [3.529, 1.956, 10.037], [3.064, 2.584, 8.637], [1.357, 10.179, 9.782], [4.409, 7.936, 12.222], [2.675, 5.5, 9.272], [3.148, 7.201, 11.555], [10.046, 9.175, 14.374], [2.884, 0.2, 11.898], [8.772, 9.005, 17.668], [1.324, 10.208, 22.454], [1.609, 0.729, 18.787], [6.402, 10.165, 18.703], [5.017, 8.481, 18.238], [8.323, 10.208, 22.452], [3.04, 9.839, 17.932], [1.32, 7.874, 20.098], [3.075, 9.882, 24.266], [4.845, 5.914, 18.868], [1.119, 8.886, 18.121], [-0.488, 8.921, 20.178], [1.32, 2.236, 22.252], [-0.402, 5.178, 18.848], [-0.4, 6.299, 20.612], [3.109, 8.794, 19.927], [4.824, 4.957, 22.452], [8.424, 6.426, 18.623], [8.324, 4.96, 22.456], [4.799, 7.56, 20.103], [3.189, 3.565, 20.497], [3.073, 2.189, 24.207], [-0.427, 7.441, 24.217], [3.075, 0.821, 22.736], [5.119, 6.724, 14.89], [6.574, 7.44, 24.212], [1.325, 4.96, 22.451], [6.438, 1.021, 20.615], [8.639, 3.857, 19.105], [3.121, 1.028, 20.737], [4.66, 2.204, 20.031], [-0.424, 4.63, 24.266], [6.689, 8.778, 20.142], [4.823, 8.736, 23.842], [-0.427, 0.823, 22.737], [6.826, 5.108, 18.767], [6.572, 4.63, 24.268], [0.213, 8.145, 15.43], [-0.427, 9.884, 24.266], [8.321, 2.236, 22.256], [3.028, 6.345, 20.593], [2.923, 4.919, 18.992], [6.426, 5.477, 16.838], [-0.426, 1.384, 20.428], [8.09, 2.188, 20.107], [8.405, 7.693, 20.194], [8.323, 8.736, 23.843], [8.325, 7.488, 22.258], [3.075, 7.44, 24.214], [4.823, 3.485, 23.842], [4.821, 2.235, 22.256], [-0.427, 2.19, 24.209], [1.53, 2.164, 20.172], [6.572, 9.881, 24.267], [1.269, 5.679, 14.957], [4.821, 7.483, 22.259], [8.154, 0.734, 18.791], [8.324, 3.485, 23.842], [1.323, 8.737, 23.846], [3.082, 8.236, 16.558], [6.673, 6.256, 20.573], [-0.426, 6.075, 22.743], [4.825, 10.207, 22.45], [3.075, 6.074, 22.741], [6.574, 2.189, 24.213], [-0.315, 10.491, 18.49], [6.574, 6.072, 22.74], [1.322, 7.488, 22.261], [1.324, 3.485, 23.838], [6.575, 0.823, 22.739], [3.074, 4.631, 24.266], [8.475, 6.155, 13.458], [1.62, 3.346, 15.884], [-0.59, 3.796, 14.938], [4.68, 6.821, 16.755], [7.769, 2.141, 15.768], [-0.329, 1.173, 17.001], [6.316, 3.37, 19.676], [3.496, 2.515, 16.276], [6.858, 1.662, 13.469], [6.956, 6.063, 14.693], [1.33, 6.434, 18.65], [1.428, 7.123, 16.531], [4.694, 0.609, 18.68], [6.668, 9.842, 16.7], [0.613, 4.466, 15.568], [7.926, 9.046, 16.361], [3.192, 11.145, 16.465], [7.655, 7.641, 15.892], [0.026, 5.13, 16.881], [3.1, 5.608, 16.991], [1.063, 3.854, 19.154], [5.202, 2.777, 15.393], [8.658, 9.815, 15.233], [9.116, 4.317, 12.585], [9.611, 1.609, 15.127]]}, "run_times": ["melt and quench of 2 cells with the learned potential PET-MAD, 64 runs (169 atoms): 2,249 to 5,240 s each on 4 vCPUs (AMD EPYC, Intel Xeon).", "r²SCAN relaxation, 126 runs (169 atoms): 118 to 813 s each on 16 vCPUs (AMD EPYC, Intel Xeon).", "HSE06 single point, 3 runs (169 atoms): 500 to 731 s each on 16 vCPUs (AMD EPYC)."]}